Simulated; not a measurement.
{"formula": "MnRh2O6", "space_group": "P4_2/mnm", "property": "orbital make-up of the electronic states", "method": {"name": "r²SCAN+U (U = 1.7 eV on Mn), with Löwdin's projections of the states", "program": "our DFT code", "known_error": "In our tests on eleven compounds of Cr to Ni, VASP's U, which acts on other orbitals than our DFT code's, gave the d states 1 to 9 points more of the valence edge, in one made the lowest empty state another band's, and moved the d states' centre up by up to 0.4 eV and the anion's p down by up to 0.6 in the five where those were compared, while another choice of orbitals often changes a share by 10 to 60% of itself."}, "notes": ["Our DFT code projects the states on free atoms' orbitals, made orthogonal by Löwdin's method, and our own script averages over energy, so counts and shares are approximate.", "A shell's centre is the mean energy of the middle 80% of its filled states, over all its element's atoms, and its marks are the means around their 10% and 90% points. Its count includes its share of the bonds, so a formally empty shell has one too.", "What a shell has below the lowest energy that is counted, as in the 2s bands of N, O and F, is left out, so its count can be short.", "Energies are from the Fermi level, and states are counted down to −12 eV. A shell may have gaps between its marks, so its centre is a mean and needn't be a level. Weight in a distant band can pull a mark far out, and the centre too.", "The U lowers the filled states of the shell that it acts on and raises the empty ones, so these figures depend on its size.", "Densities of states are of both spins, and are converged to about 5%, except beside narrow peaks and in dips. Those at the Fermi level are averaged over about 0.1 eV, so beside a steep edge they take in its tail.", "The rest of the states lies in shells that aren't named, such as most elements' outer s, or in no orbital, as between the atoms. Most metals' empty p shells aren't projected on, so their neighbours' counts and shares take in part of that weight.", "The remaining notes are on the crystal's structure and ground state.", "r²SCAN+U can choose the wrong magnetic order, or give one to a crystal that really has none."], "caution": "The crystal's structure or ground state is in some doubt; see the notes after the results.", "values": {"filled_shells": {"Mn 3d": {"electrons_per_atom": 4.8, "centre_eV": -5.01, "lower_mark_eV": -7.2, "upper_mark_eV": -2.2}, "Rh 4d": {"electrons_per_atom": 6.9, "centre_eV": -3.64, "lower_mark_eV": -7.2, "upper_mark_eV": -0.8}, "O 2p": {"electrons_per_atom": 4.8, "centre_eV": -4.35, "lower_mark_eV": -7.2, "upper_mark_eV": -1.3}}, "states_at_the_fermi_level_per_eV_per_atom": 0.18, "mean_states_per_eV_per_atom_in_ranges_from_the_fermi_level": {"−1.5 to 0 eV": 0.59, "−0.3 to 0 eV": 0.33, "0 to 0.3 eV": 0.22, "0 to 1.5 eV": 0.29}, "shares_at_the_fermi_level_percent": {"O 2p": 52, "Rh 4d": 45, "Mn 3d": 2, "the rest": 2}, "states_at_the_fermi_level_per_eV_per_atom_of_its_element": {"Mn 3d": 0.035, "Rh 4d": 0.36, "O 2p": 0.14}}, "structure": {"cell": {"a": 4.464, "c": 9.066}, "sites": [["Mn", "2a", 0, 0, 0], ["Rh", "4e", 0, 0, 0.3328], ["O", "4f", 0.3006, 0.3006, 0], ["O", "8j", 0.3073, 0.3073, 0.3381]], "relaxed_in": "r²SCAN+U (U = 1.7 eV on Mn)", "starting_structure": "a calculated one from the Alexandria database"}, "ground_state": {"method": "r²SCAN+U", "program": "our DFT code", "energy_above_hull_meV_per_atom": 24, "magnetic_order": "ferrimagnetic"}, "notes_on_the_results": {"notes": ["Within 1.5 eV of the Fermi level the density of states, per eV and atom and averaged over about 0.1 eV, is highest (1.03) at −1.40 eV. It stays above half of that from −2.18 to −0.88 eV, which reaches beyond those 1.5 eV. Within 1.5 eV of the Fermi level it is lowest (0.15) at +1.10 eV.", "The remaining notes are on the crystal's structure and ground state.", "The electrons with a U may settle in several states, and this is the lowest that a search found in this cell.", "The crystal comes out as a metal with its U, which suits insulators: a U favours moments, and an order of charges or orbitals that would open a gap can be missed.", "The ground state leaves out spin–orbit coupling, which is strong on Rh, and can change or remove the moments, and with them the order and any gap."]}, "run_times": {"this_property": ["Our DFT code, r²SCAN+U single point with density of states (18 atoms, 256 k-points, 1,800-point k-mesh for the density of states, spin-polarised): 56 s on 16 vCPUs (AMD EPYC)."]}}